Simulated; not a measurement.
{"formula": "BiGaO4", "space_group": "Cmmm", "property": "band gap", "method": {"name": "HSE06, without phonons or spin–orbit coupling, but for the values that name the coupling", "program": "dft", "known_error": "In our tests on 31 oxides and halides of Zn, Cd, Ga, In, Ge, Sn or Sb, HSE06's gap was nearly always narrower than the measured one, by 0.55 eV on average."}, "notes": ["The change that spin–orbit coupling makes to the gap is from HSE06 made self-consistent with it."], "caution": "The crystal's structure or ground state is in some doubt; see the notes after the results.", "values": {"band_gap_eV": 0.85, "gap_type": "direct", "valence_top_at": "Γ", "conduction_bottom_at": "Γ", "least_direct_gap_eV": 0.85, "band_gap_with_spin_orbit_eV": 0.9, "least_direct_gap_with_spin_orbit_eV": 0.9}, "structure": {"cell": {"a": 6.554, "b": 6.686, "c": 3.218}, "sites": [["Bi", "2a", 0, 0, 0], ["Ga", "2c", 0.5, 0, 0.5], ["O", "4g", 0.3156, 0, 0], ["O", "4j", 0, 0.2053, 0.5]], "relaxed_in": "r²SCAN", "starting_structure": "a calculated one from the Alexandria database"}, "ground_state": {"method": "r²SCAN", "program": "dft", "energy_above_hull_meV_per_atom": 80, "band_gap_eV": 0.0, "band_gap_with_spin_orbit_eV": 0.0, "magnetic_order": "none"}, "notes_on_the_results": {"notes": ["The structure was relaxed as a metal's, since r²SCAN leaves it no gap.", "The remaining notes are on the crystal's structure and ground state.", "The ground state's bands, in r²SCAN, touch or overlap only slightly, and that functional can close a real gap."]}, "run_times": {"this_property": ["HSE06 single point with band energies, 2 runs (6 atoms, 216 k-points): 12 s (bands at 6 k-points) and 14 s (bands at 4 k-points) on 16 vCPUs (AMD EPYC).", "HSE06+SOC single point with band energies, 2 runs (6 atoms, 216 k-points): 85 s (bands at 1 k-point) and 2.0 min (bands at 4 k-points) on 16 vCPUs (AMD EPYC).", "Together these used 62 vCPU-minutes."]}}